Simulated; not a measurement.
{"formula": "LaPd2Sn2", "space_group": "C2/m", "property": "orbital make-up of the electronic states", "method": {"name": "r²SCAN, with Löwdin's projections of the states", "program": "our DFT code", "known_error": "In our tests on 61 crystals, our DFT code and VASP agreed within 0.05 eV on a centre and 1 point on a share nine times in ten, but another choice of orbitals often changes a share by 10 to 60% of itself, and typically moves a centre by 0.1 eV, or by 0.3 for an early metal's d and 0.7 for a metal's p."}, "notes": ["Our DFT code projects the states on free atoms' orbitals, made orthogonal by Löwdin's method, and our own script averages over energy, so counts and shares are approximate.", "A shell's centre is the mean energy of the middle 80% of its filled states, over all its element's atoms, and its marks are the means around their 10% and 90% points. Its count includes its share of the bonds, so a formally empty shell has one too.", "Energies are from the Fermi level, and states are counted down to −12 eV, or −17 for La 5d, Sn 5s and Sn 5p. A shell may have gaps between its marks, so its centre is a mean and needn't be a level. Weight in a distant band can pull a mark far out, and the centre too.", "Densities of states are of both spins, and are converged to about 5%, except beside narrow peaks and in dips. Those at the Fermi level are averaged over about 0.1 eV, so beside a steep edge they take in its tail.", "The rest of the states lies in shells that aren't named, such as most elements' outer s, or in no orbital, as between the atoms. Most metals' empty p shells aren't projected on, so their neighbours' counts and shares take in part of that weight.", "The d shell of La is wide enough to take in part of the neighbours' states, so its weight in the filled states and at the Fermi level can be too high.", "The f shell of La is empty in the free atom, so its count is mixed in from other states, and its weight in the filled states and at the Fermi level depends much on the projection.", "These states are calculated without spin–orbit coupling, which would split Sn 5p."], "caution": "The crystal's structure or ground state is in some doubt; see the notes after the results.", "structure": {"cell": {"a": 6.474, "b": 6.812, "c": 6.015, "beta": 119.35}, "sites": [["La", "2a", 0, 0, 0], ["Pd", "4h", 0, 0.2126, 0.5], ["Sn", "4i", 0.393, 0, 0.728]], "relaxed_in": "r²SCAN", "starting_structure": "a calculated one from the Alexandria database"}, "values": {"filled_shells": {"La 5d": {"electrons_per_atom": 2.0, "centre_eV": -2.11, "lower_mark_eV": -6.5, "upper_mark_eV": -0.2}, "La 4f": {"electrons_per_atom": 0.1, "centre_eV": -1.78, "lower_mark_eV": -4.6, "upper_mark_eV": -0.2}, "Pd 4d": {"electrons_per_atom": 9.3, "centre_eV": -3.21, "lower_mark_eV": -4.5, "upper_mark_eV": -1.8}, "Sn 5s": {"electrons_per_atom": 1.4, "centre_eV": -7.71, "lower_mark_eV": -9.2, "upper_mark_eV": -2.6}, "Sn 5p": {"electrons_per_atom": 2.8, "centre_eV": -2.81, "lower_mark_eV": -5.4, "upper_mark_eV": -0.5}}, "states_at_the_fermi_level_per_eV_per_atom": 0.5, "mean_states_per_eV_per_atom_in_ranges_from_the_fermi_level": {"−1.5 to 0 eV": 0.65, "−0.3 to 0 eV": 0.55, "0 to 0.3 eV": 0.46, "0 to 1.5 eV": 0.4}, "shares_at_the_fermi_level_percent": {"La 5d": 35, "Sn 5p": 31, "Pd 4d": 20, "Sn 5s": 4, "La 4f": 3, "the rest": 7}, "states_at_the_fermi_level_per_eV_per_atom_of_its_element": {"La 5d": 0.87, "La 4f": 0.088, "Pd 4d": 0.25, "Sn 5s": 0.051, "Sn 5p": 0.39}}, "ground_state": {"method": "r²SCAN", "program": "our DFT code", "energy_above_hull_meV_per_atom": 29, "magnetic_order": "none"}, "notes_on_the_results": {"notes": ["Within 1.5 eV of the Fermi level the density of states, per eV and atom and averaged over about 0.1 eV, is highest (0.78) at −0.80 eV. It stays above half of that from −1.58 to +0.93 eV, which reaches beyond those 1.5 eV. Within 1.5 eV of the Fermi level it is lowest (0.32) at +1.20 eV.", "The remaining notes are on the crystal's structure and ground state.", "The crystal lies 29 meV per atom above another structure of this formula, one built by analogy with a form of CePd₂Sn₂, in space group P4/nmm."]}, "run_times": {"this_property": ["Our DFT code, r²SCAN single point with density of states (5 atoms, 448 k-points, 2,925-point k-mesh for the density of states): 27 s on 16 vCPUs (Intel Xeon)."]}}